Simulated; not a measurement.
{"material": "amorphous Ge₀.₇Hf₀.₃O₂ on GaN", "family": "amorphous insulators on GaN and silicon carbide", "design": {"channel": "GaN", "host": "Ge", "guest": "Hf", "share": 0.3, "nitrogen": 0}, "what": "one cell of amorphous Ge₀.₇Hf₀.₃O₂", "formula": "Hf11Ge26O74", "method": "Quenched from the melt with the learned potential PET-MAD, which also gave the vibrations, and relaxed with its cell in r²SCAN (our DFT code). The gap with vibrations is from one snapshot, so its difference from the gap at rest is noisy. A gap is at Γ. It passes over one filled level for every 20 anions, and up to as many empty ones that are spread over fewer than ten atoms. The optical permittivity is from r²SCAN in VASP.", "check_against_measurements": {"summary": "Barriers for holes were compared with 18 photoemission values from three groups, mostly of simple oxides on GaN. A change of insulator within one group's values was 0.63 eV off, against 1.03 eV for predicting no change, but among the metal oxides alone it was hardly better than predicting no change. Barriers for electrons failed the same check (1.6 eV off, no better than no change), and oxynitrides, the interface's own dipole and the other properties are unchecked.", "properties": {"barrier for holes": {"bar": "missed, with an error in a change of 0.63 eV, where 0.5 was allowed and predicting no change gives 1.03", "least_change_taken_as_resolved": "0.65 eV"}}, "failed": {"barrier for electrons": "an error in a change of 1.63 eV, against a bar of 0.50 and 1.60 for predicting no change"}}, "known_limit": "Against 12 measured cases on GaN and SiC, ten of this method's conduction edges were within about 0.8 eV, as often high as low. MgO's was about 3 eV too low, and that of an oxide of Al and Ti 1.5 eV too high. So a change in the barrier for electrons between insulators was no better than predicting none.", "caveats": ["By our own rule, a cell is partly crystallised if its cations' strongest Bragg peak is over half a perfect crystal's. Glassy ones have 0.15 to 0.4 of it, and some lie between.", "The hybrid's gaps of these glasses can miss those of real films by about 2 eV either way. Silica's is 9.9 eV against a measured 8.9 (Afanas'ev and Stesmans, 2000), and MgO's barriers on GaN are 2.3 eV for holes and 0.1 for electrons, against a measured 1.2 and 2.8 (Supardan and colleagues, 2019)."], "quench_ps": 14.4, "partly_crystallised": false, "density_g_cm3": 4.491, "optical_permittivity_zz": 2.728, "gap_ev": {"r2scan": 4.17, "hse06": 5.317, "dielectric_dependent_pbe0": 7.284, "dielectric_dependent_pbe0_with_vibrations": 6.89}, "cations": {"Ge": {"anions_around": 4.0, "median_bond_angstrom": 1.747}, "Hf": {"anions_around": 5.182, "median_bond_angstrom": 2.01}}, "largest_force_left_ev_angstrom": 0.029, "structure_from_learned_potential": {"lattice_angstrom": [[12.266, 0.0, 0.0], [0.0, 12.266, 0.0], [0.0, 0.0, 12.266]], "sites_fractional": [["Ge", 0.9107, 0.0956, 0.7688], ["O", 0.1662, 0.6339, 0.7427], ["Hf", 0.0147, 0.8713, 0.9221], ["O", 0.8868, 0.5706, 0.2805], ["O", 0.315, 0.8052, 0.5001], ["Ge", 0.6269, 0.8753, 0.0224], ["Ge", 0.7638, 0.5167, 0.842], ["O", 0.0975, 0.9242, 0.4483], ["O", 0.5672, 0.8029, 0.4408], ["O", 0.3536, 0.9483, 0.2666], ["O", 0.3212, 0.5646, 0.0255], ["Ge", 0.5879, 0.6512, 0.937], ["Hf", 0.8976, 0.385, 0.0271], ["O", 0.0027, 0.4633, 0.1197], ["O", 0.2675, 0.3456, 0.0741], ["O", 0.2253, 0.1299, 0.3728], ["O", 0.4415, 0.592, 0.5174], ["O", 0.955, 0.6394, 0.6242], ["O", 0.8586, 0.9547, 0.4369], ["Ge", 0.3367, 0.3513, 0.1995], ["O", 0.9818, 0.1231, 0.4052], ["O", 0.3204, 0.0053, 0.0692], ["Ge", 0.2563, 0.0136, 0.938], ["Ge", 0.6548, 0.4964, 0.1404], ["O", 0.9868, 0.7358, 0.8415], ["O", 0.0104, 0.2702, 0.0017], ["O", 0.778, 0.4949, 0.0791], ["O", 0.6985, 0.9805, 0.9641], ["O", 0.7559, 0.5448, 0.7021], ["O", 0.5546, 0.7897, 0.9341], ["Ge", 0.8138, 0.6304, 0.6053], ["Hf", 0.3967, 0.6208, 0.1557], ["O", 0.7618, 0.7628, 0.591], ["O", 0.6775, 0.0109, 0.5483], ["O", 0.4846, 0.7268, 0.261], ["Ge", 0.185, 0.494, 0.7496], ["Ge", 0.3839, 0.8928, 0.1399], ["O", 0.5292, 0.9111, 0.1278], ["Hf", 0.8347, 0.133, 0.4994], ["O", 0.9507, 0.9746, 0.8261], ["O", 0.6102, 0.1988, 0.9622], ["O", 0.3588, 0.0235, 0.8403], ["Hf", 0.0168, 0.3001, 0.6355], ["Ge", 0.7717, 0.6035, 0.3498], ["O", 0.5757, 0.2045, 0.587], ["O", 0.779, 0.5604, 0.4844], ["Ge", 0.0442, 0.7028, 0.7166], ["Ge", 0.9323, 0.9666, 0.1359], ["Ge", 0.3517, 0.0703, 0.7053], ["Hf", 0.1973, 0.8928, 0.5637], ["O", 0.9274, 0.8503, 0.0571], ["Ge", 0.0876, 0.1655, 0.0454], ["O", 0.194, 0.436, 0.8788], ["O", 0.7432, 0.1612, 0.3694], ["Hf", 0.6236, 0.8078, 0.2555], ["Ge", 0.5831, 0.0697, 0.6348], ["Ge", 0.6592, 0.2483, 0.0892], ["O", 0.014, 0.191, 0.7514], ["Ge", 0.7109, 0.0772, 0.2628], ["O", 0.7532, 0.7484, 0.3466], ["O", 0.5584, 0.5945, 0.0732], ["O", 0.2341, 0.3786, 0.3047], ["O", 0.1411, 0.1667, 0.1806], ["O", 0.6558, 0.427, 0.8804], ["O", 0.7019, 0.7972, 0.1144], ["O", 0.3161, 0.6248, 0.3122], ["O", 0.7977, 0.2689, 0.0857], ["O", 0.1912, 0.1393, 0.9496], ["O", 0.3853, 0.2211, 0.2221], ["O", 0.5033, 0.587, 0.8423], ["O", 0.1733, 0.9014, 0.9232], ["O", 0.6571, 0.5585, 0.2728], ["O", 0.3409, 0.7681, 0.0979], ["Hf", 0.4241, 0.7203, 0.4242], ["O", 0.8606, 0.0625, 0.6418], ["O", 0.0024, 0.3588, 0.325], ["Hf", 0.2863, 0.0972, 0.2343], ["O", 0.4156, 0.4661, 0.2099], ["O", 0.4228, 0.381, 0.912], ["O", 0.7255, 0.6416, 0.9048], ["O", 0.6597, 0.9537, 0.3187], ["O", 0.2295, 0.5094, 0.4906], ["O", 0.6083, 0.0623, 0.774], ["O", 0.6188, 0.1415, 0.1772], ["O", 0.3159, 0.4732, 0.6932], ["O", 0.1012, 0.5691, 0.3036], ["O", 0.8797, 0.2748, 0.5561], ["O", 0.4552, 0.0079, 0.6264], ["O", 0.0709, 0.4379, 0.6904], ["Ge", 0.9888, 0.9785, 0.3828], ["Ge", 0.3025, 0.4365, 0.9695], ["O", 0.1216, 0.2714, 0.5218], ["O", 0.013, 0.0401, 0.041], ["O", 0.0966, 0.8209, 0.6591], ["O", 0.2335, 0.0259, 0.6444], ["Ge", 0.6823, 0.102, 0.8878], ["O", 0.5915, 0.3677, 0.132], ["Ge", 0.2236, 0.5202, 0.3498], ["Ge", 0.9959, 0.4832, 0.2575], ["Hf", 0.7166, 0.8661, 0.4793], ["Ge", 0.3548, 0.4866, 0.5566], ["O", 0.8089, 0.1546, 0.8524], ["O", 0.4086, 0.3585, 0.5186], ["O", 0.0145, 0.9411, 0.2497], ["O", 0.8178, 0.0363, 0.1768], ["Ge", 0.5215, 0.4438, 0.8328], ["O", 0.3725, 0.2119, 0.7023], ["O", 0.882, 0.4521, 0.8782], ["Hf", 0.1051, 0.2403, 0.3696], ["Ge", 0.4677, 0.2889, 0.6283], ["O", 0.5273, 0.3955, 0.7005]]}, "structure_after_r2scan": {"lattice_angstrom": [[12.732, -0.227, 0.083], [-0.227, 11.877, 0.092], [0.083, 0.092, 12.317]], "sites_fractional": [["Ge", 0.8906, 0.125, 0.7628], ["O", 0.1226, 0.6172, 0.8123], ["Hf", 0.9808, 0.8876, 0.9163], ["O", 0.8964, 0.5491, 0.2904], ["O", 0.3173, 0.8151, 0.4723], ["Ge", 0.6105, 0.9012, 0.0103], ["Ge", 0.7653, 0.512, 0.8421], ["O", 0.073, 0.9027, 0.4639], ["O", 0.5794, 0.7832, 0.4325], ["O", 0.3733, 0.9399, 0.2501], ["O", 0.337, 0.5545, 0.0207], ["Ge", 0.5996, 0.6544, 0.9314], ["Hf", 0.9021, 0.3913, 0.0263], ["O", 0.0035, 0.4789, 0.1139], ["O", 0.2752, 0.3325, 0.0774], ["O", 0.215, 0.0935, 0.3698], ["O", 0.4352, 0.5986, 0.5078], ["O", 0.9533, 0.6256, 0.6325], ["O", 0.8535, 0.9629, 0.4534], ["Ge", 0.3417, 0.3423, 0.2012], ["O", 0.9896, 0.1155, 0.3986], ["O", 0.2799, 0.9868, 0.0741], ["Ge", 0.2273, 0.0084, 0.9412], ["Ge", 0.6713, 0.5075, 0.1388], ["O", 0.9633, 0.7627, 0.8165], ["O", 0.011, 0.2746, 0.0135], ["O", 0.7879, 0.5061, 0.0726], ["O", 0.6986, 0.9944, 0.9439], ["O", 0.7527, 0.5332, 0.7023], ["O", 0.5666, 0.7935, 0.9241], ["Ge", 0.8174, 0.624, 0.6099], ["Hf", 0.4118, 0.6152, 0.1479], ["O", 0.7671, 0.7575, 0.5958], ["O", 0.6506, 0.9846, 0.573], ["O", 0.4974, 0.7222, 0.2523], ["Ge", 0.1919, 0.5038, 0.7662], ["Ge", 0.3879, 0.8989, 0.115], ["O", 0.4977, 0.9675, 0.0535], ["Hf", 0.8532, 0.1522, 0.4895], ["O", 0.9245, 0.0019, 0.826], ["O", 0.6132, 0.2107, 0.9788], ["O", 0.3328, 0.0105, 0.8512], ["Hf", 0.0387, 0.312, 0.6167], ["Ge", 0.7951, 0.6056, 0.3571], ["O", 0.5399, 0.1937, 0.5722], ["O", 0.7866, 0.5521, 0.4881], ["Ge", 0.0401, 0.6918, 0.7254], ["Ge", 0.9235, 0.9608, 0.1452], ["Ge", 0.3402, 0.0546, 0.7151], ["Hf", 0.1976, 0.8786, 0.5493], ["O", 0.8988, 0.8534, 0.0552], ["Ge", 0.0856, 0.1679, 0.0546], ["O", 0.2177, 0.4128, 0.8736], ["O", 0.743, 0.1617, 0.3816], ["Hf", 0.6444, 0.7793, 0.2675], ["Ge", 0.5673, 0.068, 0.6437], ["Ge", 0.6696, 0.251, 0.1027], ["O", 0.0039, 0.2065, 0.7354], ["Ge", 0.7185, 0.0721, 0.2742], ["O", 0.781, 0.7528, 0.3576], ["O", 0.5739, 0.5959, 0.0708], ["O", 0.2423, 0.3731, 0.304], ["O", 0.1459, 0.1627, 0.1845], ["O", 0.6598, 0.4174, 0.882], ["O", 0.6692, 0.8362, 0.12], ["O", 0.3243, 0.6217, 0.2994], ["O", 0.8034, 0.2739, 0.092], ["O", 0.1781, 0.1424, 0.9516], ["O", 0.3802, 0.2077, 0.2303], ["O", 0.5158, 0.5806, 0.8448], ["O", 0.1351, 0.9032, 0.9153], ["O", 0.6835, 0.5911, 0.2626], ["O", 0.3656, 0.7622, 0.0825], ["Hf", 0.4268, 0.7259, 0.4086], ["O", 0.829, 0.0991, 0.6397], ["O", 0.0194, 0.3446, 0.3087], ["Hf", 0.2839, 0.0768, 0.2336], ["O", 0.427, 0.4563, 0.2054], ["O", 0.4351, 0.3663, 0.9211], ["O", 0.7318, 0.643, 0.8986], ["O", 0.6718, 0.9407, 0.3258], ["O", 0.2287, 0.5165, 0.4863], ["O", 0.5969, 0.1142, 0.7742], ["O", 0.6312, 0.1362, 0.1882], ["O", 0.3137, 0.5306, 0.698], ["O", 0.112, 0.5662, 0.2981], ["O", 0.9105, 0.2991, 0.5308], ["O", 0.4489, 0.9893, 0.6588], ["O", 0.1049, 0.4451, 0.6759], ["Ge", 0.9787, 0.9641, 0.3899], ["Ge", 0.3167, 0.4215, 0.969], ["O", 0.1375, 0.2619, 0.5099], ["O", 0.0094, 0.0374, 0.054], ["O", 0.1328, 0.7687, 0.6465], ["O", 0.2331, 0.0059, 0.6426], ["Ge", 0.6782, 0.1284, 0.8855], ["O", 0.6135, 0.3728, 0.157], ["Ge", 0.2294, 0.5189, 0.3457], ["Ge", 0.0085, 0.478, 0.2524], ["Hf", 0.7148, 0.8661, 0.4902], ["Ge", 0.3438, 0.5011, 0.5628], ["O", 0.8005, 0.1906, 0.8492], ["O", 0.3843, 0.3639, 0.539], ["O", 0.9931, 0.9144, 0.259], ["O", 0.8326, 0.0509, 0.1968], ["Ge", 0.5302, 0.4331, 0.8379], ["O", 0.3578, 0.2021, 0.7102], ["O", 0.8826, 0.4552, 0.8762], ["Hf", 0.1177, 0.2267, 0.359], ["Ge", 0.451, 0.2834, 0.6338], ["O", 0.5206, 0.3863, 0.706]]}, "run_times": ["r²SCAN and HSE06 on the channel's crystal in our DFT code (4 atoms): 11 s on 16 vCPUs (Intel Xeon).", "melt, quench and vibrations of the glass with PET-MAD, 6 runs (111 atoms): 2,242 to 2,909 s each on 4 vCPUs (AMD EPYC).", "r²SCAN relaxation of the glass in our DFT code, 6 runs (111 atoms): 162 to 898 s each on 16 vCPUs (AMD EPYC).", "levels of the glass in our DFT code, once with HSE06 and twice with dielectric-dependent PBE0, 6 runs (111 atoms): 508 to 974 s each on 16 vCPUs (AMD EPYC).", "melt and quench of the insulator on the channel with PET-MAD, 10 runs (297 atoms): 1,181 to 2,444 s each on 16 vCPUs (AMD EPYC, Intel Xeon).", "r²SCAN relaxation of the stack in our DFT code, 10 runs (387 atoms): 442 to 1,421 s each on 16 vCPUs (AMD EPYC, Intel Xeon)."]}